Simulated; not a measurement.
{"formula": "LiC5H3O4N2·H2O", "space_group": "P1", "property": "Pockels effect", "method": {"name": "r²SCAN perturbation theory for χ⁽²⁾, the Raman tensors and the Born charges, and r²SCAN+rVV10 finite displacements for the vibrations at Γ, in a clamped cell at 0 K and at low optical frequency", "program": "The DFT code, with our own scripts for combining those by Veithen, Gonze and Ghosez's formula", "known_error": "In our tests on ten bulk crystals with gaps over 1.5 eV in r²SCAN, a main entry was typically 16% from the measured one and 0.6 to 1.3 times it, but three or four times off against films of AlN and GaN, and other entries were rougher."}, "notes": ["r is in Voigt's notation, with x along a and y in the plane of a and b. Symmetry gives the entries that aren't listed, and all change sign in the inverted crystal.", "Each largest value is over all polarisations of the light and directions of the field. The field's sense, which isn't given, is the one that makes r positive, and its parts' signs follow that.", "A field E changes the refractive index n by −n³rE/2.", "The groups that contain hydrogen are held in one orientation here. In a real crystal such groups often turn or are disordered, which can average their share of the effect away.", "The electrons' and the ions' parts are given for the six largest entries only.", "The remaining notes are on the crystal's structure and ground state.", "The gap in r²SCAN+rVV10 is typically 20 to 30% too narrow, by our tests."], "structure": {"cell": {"a": 4.912, "b": 5.221, "c": 6.661, "alpha": 88.79, "beta": 78.18, "gamma": 78.93}, "sites": [["Li", "1a", 0.0007, 0.0003, 0.0029], ["C", "1a", 0.3885, 0.2966, 0.741], ["C", "1a", 0.6463, 0.2141, 0.387], ["C", "1a", 0.7614, 0.5241, 0.6031], ["C", "1a", 0.8115, 0.4026, 0.4173], ["C", "1a", 0.9214, 0.7272, 0.6542], ["O", "1a", 0.1267, 0.7713, 0.5199], ["O", "1a", 0.1964, 0.2592, 0.8818], ["O", "1a", 0.3054, 0.7877, 0.1178], ["O", "1a", 0.6753, 0.0913, 0.2235], ["O", "1a", 0.8339, 0.8317, 0.8277], ["N", "1a", 0.4446, 0.1701, 0.5542], ["N", "1a", 0.5569, 0.4699, 0.7596], ["H", "1a", 0.232, 0.7457, 0.2608], ["H", "1a", 0.3216, 0.0331, 0.5415], ["H", "1a", 0.4466, 0.8915, 0.1306], ["H", "1a", 0.5104, 0.5739, 0.8962], ["H", "1a", 0.9727, 0.4434, 0.2906]], "relaxed_in": "r²SCAN+rVV10", "starting_structure": "a measured one from the Crystallography Open Database"}, "values": {"largest_r_pm_per_V": 1.68, "largest_n3r_pm_per_V": 7.86, "largest_n3r_over_the_permittivity_along_the_field_pm_per_V": 1.82, "of_the_largest_r": {"light_polarised": "at θ = 52° from z and φ = −119° from x", "field": "at θ = 61° from z and φ = −145° from x", "electrons_part_pm_per_V": 0.77, "ions_part_pm_per_V": 0.91, "clamped_permittivity_along_the_field": 4.26, "vibrations_that_give_most": [{"frequency_cm-1": 128, "part_pm_per_V": 0.59, "kinetic_energy": "74% on O and 19% on C"}]}, "of_the_largest_n3r": {"light_polarised": "at θ = 54° from z and φ = −139° from x", "field": "at θ = 50° from z and φ = −152° from x", "refractive_index": 1.698, "r_pm_per_V": 1.6, "electrons_part_pm_per_V": 0.79, "ions_part_pm_per_V": 0.81, "vibrations_that_give_most": [{"frequency_cm-1": 128, "part_pm_per_V": 0.37, "kinetic_energy": "74% on O and 19% on C"}]}, "of_the_largest_n3r_over_the_permittivity": {"light_polarised": "at θ = 57° from z and φ = −133° from x", "field": "at θ = 57° from z and φ = −135° from x", "refractive_index": 1.686, "r_pm_per_V": 1.59, "electrons_part_pm_per_V": 0.74, "ions_part_pm_per_V": 0.85, "clamped_permittivity_along_the_field": 4.19, "vibrations_that_give_most": [{"frequency_cm-1": 128, "part_pm_per_V": 0.35, "kinetic_energy": "74% on O and 19% on C"}, {"frequency_cm-1": 1393, "part_pm_per_V": 0.21, "kinetic_energy": "53% on C and 38% on O"}]}, "r_pm_per_V": {"r22": 1.11, "r13": -1.1, "r31": 1.03, "r33": -0.62, "r23": -0.51, "r21": 0.5, "r63": -0.41, "r61": 0.38, "r42": -0.33, "r41": -0.31, "r51": -0.3, "r52": -0.24, "r11": -0.18, "r62": -0.16, "r43": -0.11, "r12": -0.1, "r53": 0.1, "r32": 0.06}, "electrons_parts_pm_per_V": {"r22": 0.73, "r13": -0.37, "r31": 0.37, "r33": -0.28, "r23": -0.12, "r21": 0.11}, "ions_parts_pm_per_V": {"r22": 0.38, "r13": -0.72, "r31": 0.66, "r33": -0.34, "r23": -0.4, "r21": 0.39}, "refractive_indices_for_light_polarised": {"at θ = 69° from z and φ = −50° from x": 1.423, "at θ = 52° from z and φ = −158° from x": 1.718, "at θ = 45° from z and φ = 61° from x": 1.762}}, "ground_state": {"method": "r²SCAN+rVV10", "program": "dft", "energy_above_hull_meV_per_atom": 84, "magnetic_order": "none"}, "notes_on_the_results": {"notes": ["The electrons' response keeps r²SCAN's own gap, which is about 3.4 eV on its k-mesh, though a mesh can miss the band edges. The cell is clamped, as above its acoustic resonances, so the part that a piezoelectric strain adds is left out."]}, "run_times": {"this_property": ["r²SCAN DFPT Raman tensors and χ⁽²⁾ with their ground state (18 atoms, 36 k-points, 48-point k-mesh for the density and further k-points of its own for the field's response): 57 s on 16 vCPUs (Intel Xeon).", "r²SCAN+rVV10 finite-difference Γ-point phonons with their ground state (18 atoms, 60 k-points): 1.8 min on 16 vCPUs (AMD EPYC).", "r²SCAN DFPT permittivity and Born charges with their ground state (18 atoms, 60 k-points, further k-points of its own for the field's response): 13 s on 16 vCPUs (AMD EPYC).", "Together these used 48 vCPU-minutes."]}}